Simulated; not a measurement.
{"formula": "UAu2Si2", "space_group": "P4/nmm", "property": "Mössbauer parameters", "of": {"nucleus": "197Au"}, "method": {"name": "r²SCAN", "program": "dft", "known_error": "Those of linear gold(I) were 11 to 38% too small, and those of square-planar gold(III) up to 1.9 mm/s off, most of all where the measured one is near zero. These runs use the DFT code's usual PAW data, as the ground state did."}, "notes": ["The hyperfine field rests on the calculated magnetic order, leaves out its orbital and dipolar parts, which can be as large, and isn't given as a value. It has hardly been tested at this nucleus, and may be several times off.", "Spin–orbit coupling is left out, which can move the gradients at and beside U and Au. In our tests it moved some heavy elements' by next to nothing, and Bi's in Bi₂Se₃ by over half.", "The gradients are those of the magnetic state, whose order, uneven filling of the orbitals or slight distortion can give a site a gradient or an asymmetry that the structure's symmetry forbids.", "The line was fitted to shifts from −1.47 to +2.45 mm/s, so one outside that range may be further off.", "The remaining notes are on the crystal's structure and ground state.", "A partly filled 5f shell has several states in r²SCAN, and a calculation can end in one that is up to 0.1 eV per atom above the lowest, with another gap and another ranking of the magnetic orders. In our tests, r²SCAN's volumes for metals with moments on uranium ran from 4% too small to 7% too large.", "DFT can miss strong correlation in the 5f bands of uranium, so the real states at the Fermi level may be quite different.", "r²SCAN can give a metal moments that are too large, or that the real one lacks, and can choose the wrong order."], "caution": "Some of these results are doubtful; see the notes after them.", "values": {"sites": {"Au1": {"isomer_shift_mm_per_s": null, "quadrupole_splitting_mm_per_s": -1.75, "Vzz_1e21_V_per_m2": -16.5, "asymmetry": 0.01, "Vzz_axis": "along c", "contact_hyperfine_field_T": null}, "Au2": {"isomer_shift_mm_per_s": null, "quadrupole_splitting_mm_per_s": -0.49, "Vzz_1e21_V_per_m2": -4.61, "asymmetry": 0.08, "Vzz_axis": "along c (towards a neighbouring Si)", "contact_hyperfine_field_T": null}}}, "structure": {"origin_choice": 2, "cell": {"a": 4.429, "c": 9.698}, "sites": [["U", "2c", 0.25, 0.25, 0.2566], ["Au", "2a", 0.75, 0.25, 0], ["Au", "2c", 0.25, 0.25, 0.6195], ["Si", "2b", 0.75, 0.25, 0.5], ["Si", "2c", 0.25, 0.25, 0.8689]], "relaxed_in": "r²SCAN", "starting_structure": "a calculated one from the Materials Project"}, "ground_state": {"method": "r²SCAN", "program": "dft", "energy_above_hull_meV_per_atom": null, "magnetic_order": "antiferromagnetic", "kind_of_order_is_decided_in_this_method": false}, "notes_on_the_results": {"notes": ["The parameters are for atoms at rest. Velocities are for the γ ray of 77.3 keV. The splitting has the sign of eQVzz, for the ground level's tabulated quadrupole moment Q of +547 mb (Stone, IAEA, INDC(NDS)-0833, 2021). A site's number counts its element's sites in the structure's order.", "At Au1 the isomer shift comes out as +3.02 mm/s.", "At Au1 the calculation gives a contact hyperfine field of zero.", "At Au2 the isomer shift comes out as +4.39 mm/s.", "At Au2, a coarser mesh of k-points changes the quadrupole splitting by 0.04 mm/s.", "At Au2 the calculation gives a contact hyperfine field of size 7.5 T.", "By Löwdin's projections in the DFT code, Au1's d orbitals hold 9.53 electrons, and dxy + dx²−y² − (dxz + dyz)/2 − dz² is +0.02, with z along the axis of Vzz; Au2's d orbitals hold 9.43 electrons, and dxy + dx²−y² − (dxz + dyz)/2 − dz² is +0.01, with z along the axis of Vzz. These counts move charge from anions to cations, so they compare only between sites with like neighbours, and to about 0.03 electron. A positive imbalance makes Vzz more positive, but uneven p orbitals, which aren't counted, often outweigh it.", "The isomer shift is against a source in Pt, from the density at the nucleus by a straight line that is fitted to the measured shifts of 12 sites. It misses those by nearly a fifth of their range, so the shift isn't given as a value.", "The remaining notes are on the crystal's structure and ground state.", "The ground state's moments on uranium are the spins alone, without the orbital moments that spin–orbit coupling brings. The real moments on uranium, and their order, may be quite different, and in many such metals they vanish.", "We don't give the energy above the hull, which is in doubt."]}, "run_times": {"this_property": ["r²SCAN single point with electric field gradients (20 atoms, 490 k-points, spin-polarised): 3.8 min on 16 vCPUs (Intel Xeon).", "r²SCAN single point with electric field gradients on a coarser k-mesh as a check (20 atoms, 240 k-points, spin-polarised): 2.5 min on 16 vCPUs (Intel Xeon).", "r²SCAN single point (20 atoms, 240 k-points, spin-polarised): 1.8 min on 16 vCPUs (AMD EPYC).", "Together these used 2.2 vCPU-hours."]}}